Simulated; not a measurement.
{"formula": "Lu2Ni12As7", "space_group": "P-6", "property": "electric field gradients and quadrupole couplings", "method": {"name": "r²SCAN", "program": "our DFT code", "known_error": "In our tests on 74 crystals, 83 quadrupole couplings of various elements lay typically 10% from the measured ones, and within 25% four times in five, though small ones can be far off."}, "notes": ["The gradients are for atoms at rest. Vzz is the tensor's principal value of largest size. A coupling is the size of eQVzz/h, for the isotope's tabulated quadrupole moment Q (Stone, IAEA, INDC(NDS)-0833, 2021). A site's number counts its element's sites in the structure's order.", "Spin–orbit coupling is left out, which can move the gradients at and beside Lu. In our tests it moved some heavy elements' by next to nothing, and Bi's in Bi₂Se₃ by over half.", "The gradient at Ni1, Ni2, Ni3 and Ni4 is less sure than the known error says. In our repeats of gradients over 0.3 × 10²¹ V/m² that passed our other checks, our DFT code's and VASP's sizes differed by over a quarter at 17 of 48 sites of Ni and 12 of 44 of Ir, against 4% of all others."], "caution": "Some of these results are doubtful; see the notes after them.", "values": {"sites": {"Lu1": {"Vzz_1e21_V_per_m2": -0.89, "asymmetry": 0.0, "isotope": "175Lu", "quadrupole_coupling_size_MHz": 75.4, "highest_NQR_line_MHz": 16.2}, "Lu2": {"Vzz_1e21_V_per_m2": -2.23, "asymmetry": 0.0, "isotope": "175Lu", "quadrupole_coupling_size_MHz": 188, "highest_NQR_line_MHz": 40.3}, "Ni1": {"Vzz_1e21_V_per_m2": 2.79, "asymmetry": 0.39, "isotope": "61Ni", "quadrupole_coupling_size_MHz": 10.9, "highest_NQR_line_MHz": 5.6}, "Ni2": {"Vzz_1e21_V_per_m2": 1.94, "asymmetry": 0.21, "isotope": "61Ni", "quadrupole_coupling_size_MHz": 7.58, "highest_NQR_line_MHz": 3.82}, "Ni3": {"Vzz_1e21_V_per_m2": 1.91, "asymmetry": 0.89, "isotope": "61Ni", "quadrupole_coupling_size_MHz": 7.48, "highest_NQR_line_MHz": 4.2}, "Ni4": {"Vzz_1e21_V_per_m2": 1.08, "asymmetry": 0.6, "isotope": "61Ni", "quadrupole_coupling_size_MHz": 4.25, "highest_NQR_line_MHz": 2.25}, "As1": {"Vzz_1e21_V_per_m2": 7.18, "asymmetry": 0.0, "Vzz_axis": "along c", "isotope": "75As", "quadrupole_coupling_size_MHz": 54.0, "highest_NQR_line_MHz": 27.0}, "As2": {"Vzz_1e21_V_per_m2": -5.13, "asymmetry": 0.74, "Vzz_axis": "at right angles to c", "isotope": "75As", "quadrupole_coupling_size_MHz": 38.6, "highest_NQR_line_MHz": 21.0}, "As3": {"Vzz_1e21_V_per_m2": -2.51, "asymmetry": 0.08, "Vzz_axis": "along c", "isotope": "75As", "quadrupole_coupling_size_MHz": 18.9, "highest_NQR_line_MHz": 9.45}}}, "structure": {"cell": {"a": 9.273, "c": 3.764}, "sites": [["Lu", "1a", 0, 0, 0], ["Lu", "1d", "1/3", "2/3", 0.5], ["Ni", "3j", 0.1047, 0.3923, 0], ["Ni", "3j", 0.3868, 0.2059, 0], ["Ni", "3k", 0.0445, 0.7611, 0.5], ["Ni", "3k", 0.5499, 0.1211, 0.5], ["As", "1e", "2/3", "1/3", 0], ["As", "3j", 0.0732, 0.6218, 0], ["As", "3k", 0.2576, 0.0361, 0.5]], "relaxed_in": "r²SCAN", "starting_structure": "a calculated one from the Materials Project"}, "ground_state": {"method": "r²SCAN", "program": "our DFT code", "energy_above_hull_meV_per_atom": 0, "magnetic_order": "none"}, "notes_on_the_results": {"notes": ["By Löwdin's projections, As1's p orbital along the axis of Vzz holds 1.28 electrons, and the two across it 1.28 each on average; As2's p orbital along the axis of Vzz holds 1.33 electrons, and the two across it 1.29 each on average; As3's p orbital along the axis of Vzz holds 1.34 electrons, and the two across it 1.30 each on average. These counts move charge from anions to cations, so they compare only between sites with like neighbours, and to about 0.03 electron. In our tests an imbalance of under 0.2 electron followed the gradient poorly.", "At Lu1, Lu2, Ni1, Ni2, Ni3 and Ni4, a coarser mesh of k-points may change the gradient by up to a quarter, or by 0.04 × 10²¹ V/m² where it is small.", "Where the asymmetry is near 1, Vzz's sign and axis say little."]}, "run_times": {"this_property": ["Our DFT code, r²SCAN single point with electric field gradients, 2 runs (21 atoms): 43 s (351 k-points) and 92 s (833 k-points) on 16 vCPUs (AMD EPYC).", "Our DFT code, r²SCAN single point (21 atoms, 351 k-points): 60 s on 16 vCPUs (AMD EPYC).", "Together these used 52 vCPU-minutes."]}}